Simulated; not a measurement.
{"formula": "AgAlTe2", "space_group": "I-42d", "property": "relaxed structure and formation energy", "method": {"name": "r²SCAN+rVV10", "program": "our DFT code", "known_error": "On compounds with a large volume per atom in our tests, it missed measured formation enthalpies by 0.06 eV per atom and volumes by 1.7% on average. Its competing phases and elements may have used one too. Put on one zero, their energies agreed within 0.13 meV per atom in nine of ten, but about one magnetic run in fifty ended in another state."}, "notes": ["A learned potential took the relaxation's first steps, and DFT finished it. No distortion of lower symmetry was looked for, except any that an order of spins or orbitals brings, so the crystal may be unstable against one.", "The values with spin–orbit coupling rest on a further run, with no atom moved. All the others leave it out. In our tests on six compounds, our DFT code and VASP differed by 0.01 eV per atom on average in the coupling's effect on the formation energy.", "The hull is built from a list of measured and predicted phases of these elements, in the same method. Most of those were relaxed by a learned potential and then loosely by DFT, which in a few left the potential's cell as it was.", "In our tests the cohesive energies of 22 transition metals missed by 0.4 eV per atom on average, and a compound carries its elements' errors in proportion.", "The formation energy is relative to fcc Ag, fcc Al and trigonal Te.", "Our list of phases has no other structure of this formula, so none was compared.", "r²SCAN+rVV10 puts Cu's and Ag's filled d levels too high, so such a compound's gap is typically 0.6 to 1.1 eV too narrow, and can close.", "With spin–orbit coupling a gap in r²SCAN+rVV10 is usually too narrow, so it needn't be nearer the real one than the gap without."], "values": {"formation_energy_eV_per_atom": -0.398, "energy_above_hull_meV_per_atom": 0, "cohesive_energy_eV_per_atom": 3.38, "band_gap_eV": 1.71, "gap_is_direct": true, "least_direct_gap_eV": 1.71, "density_g_per_cm3": 5.36, "volume_Å3_per_atom": 30.23, "magnetic_order": "none", "formation_energy_with_spin_orbit_eV_per_atom": -0.388, "band_gap_with_spin_orbit_eV": 1.55, "least_direct_gap_with_spin_orbit_eV": 1.55, "dimensions_of_bonding": 3, "is_polar": false, "nearest_neighbours_Å": {"Al–Te": 2.62, "Ag–Te": 2.78}, "neighbours": {"Ag": "4 Te at 2.78 Å [AgTe₄ tetrahedron, angles 107 to 115°]", "Al": "4 Te at 2.62 Å [AlTe₄ tetrahedron]", "Te": "2 Al at 2.62 Å and 2 Ag at 2.78 Å"}, "lowest_mixture_of_other_formulas": [{"formula": "AgAl5Te8", "space_group": "C2", "share_of_atoms": 0.7, "formation_energy_eV_per_atom": -0.488, "structure_is_by_analogy": true}, {"formula": "Ag2Te", "space_group": "P2_1/c", "share_of_atoms": 0.3, "formation_energy_eV_per_atom": -0.081, "structure_is_from": "the Materials Project"}], "energy_above_that_mixture_meV_per_atom": -32}, "measured": ["Measured at an unlisted temperature: a = 6.296 Å and c = 11.830 Å (Hahn et al., Zeitschrift für anorganische und allgemeine Chemie, 1953; COD 1509169). The relaxed volume is 3.1% larger. In the measured cell, the relaxed fractional coordinates put every atom within 0.07 Å of its measured place.", "The measured band gap is 2.27 eV, at room temperature, taken here to be of the form with space group I-42d (quoted by Uruno, thesis, 2017).", "A measured gap includes the effects of vibrations and of spin–orbit coupling, which usually narrow it, and an optical one is lower again by the exciton's binding. Where the gap is indirect, a value that isn't said to be direct or indirect may be the lowest direct gap.", "Measured: band gap 2.27 eV (chalcopyrite, direct).", "Measured: band gap 2.35 eV.", "Measured: band gap 2.35 eV (chalcopyrite).", "Measured: band gap 2.3 eV.", "Measured: band gap 2.27 eV (chalcopyrite, 300 K).", "Measured: volume 29.31 Å³/atom (diffraction)."], "structure": {"cell": {"a": 6.344, "c": 12.019}, "sites": [["Ag", "4a", 0, 0, 0], ["Al", "4b", 0, 0, 0.5], ["Te", "8d", 0.2706, 0.25, 0.125]], "relaxed_in": "r²SCAN+rVV10", "before_relaxation": {"source": "a measured one from the Crystallography Open Database", "space_group": "I-42d", "cell": {"a": 6.296, "c": 11.83}, "sites": [["Ag", "4a", 0, 0, 0], ["Al", "4b", 0, 0, 0.5], ["Te", "8d", 0.26, 0.25, 0.125]]}}, "notes_on_the_results": {"notes": ["Through its 4 Te, Ag shares corners with 4 Ag (Ag–Te–Ag 104°) and 8 Al. Through its 4 Te, Al shares corners with 8 Ag and 4 Al (Al–Te–Al 113°).", "The relaxed crystal is itself among the listed phases, one from the Materials Project, and the Materials Project or the COD lists a sample in its space group.", "No moments survive from a start with parallel spins.", "The band gap is direct, at Γ."]}, "run_times": {"relaxation_and_ground_state": ["Our DFT code, r²SCAN+rVV10 single point, 3 runs (8 atoms): from 4 s (3×3×3 k-mesh) to 10 s (36 k-points, spin-polarised) on 4 vCPUs (AMD EPYC), summing to 22 s.", "Our DFT code, r²SCAN+rVV10 relaxation (8 atoms, 36 k-points, 5 steps): 13 s on 4 vCPUs (Intel Xeon).", "Our DFT code, r²SCAN+rVV10 single point with band energies, 2 runs (8 atoms, 36 k-points): 5 s (bands at 3 k-points) and 12 s (bands at 49 k-points) on 4 vCPUs (AMD EPYC).", "Our DFT code, r²SCAN+rVV10+SOC single point with band energies (8 atoms, 3×3×3 k-mesh, bands at 8 k-points): 13 s on 4 vCPUs (AMD EPYC).", "Our DFT code, r²SCAN+rVV10+SOC single point with band energies (8 atoms, 3×3×3 k-mesh, with a search for the band edges over many further k-points): 25 s on 16 vCPUs (Intel Xeon).", "Together these used 11 vCPU-minutes."]}}